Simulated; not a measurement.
{"reaction": "[V(H₂O)₆]³⁺ + F⁻ ⇌ [VF(H₂O)₅]²⁺ + H₂O", "what": "Binding of F⁻, to give V(III) with 1 × fluoride, at a net charge of +2", "ligand": {"name": "fluoride", "as_a_neutral_molecule": "HF", "SMILES_without_its_movable_protons,_and_with_its_donors_numbered": "[F-:1]"}, "about": "An equilibrium in water at 25 °C and infinite dilution, of the sort that decides what wet etches, cleans and polishes dissolve and keep in solution. A complex here has one central atom, and is given in its lowest form found, with whatever number of bound waters that has. Ions and ligands are crossed to fill series, so many of these species would really precipitate, polymerise or react further, or form too slowly to be seen, and none of that is considered.", "series": ["Binding of F⁻, to give M(III) with 1 × fluoride, at a net charge of +2", "Binding of L, with a charge of −1, to give V(III) with 1 × L, at a net charge of +2", "Binding of F⁻, to give V(III) with n × fluoride, at a net charge of +3 − n"], "method": {"solvent": "There are two models of the water, both inside a continuum. The fuller one gives each solute 12 explicit outer waters, beyond any that are bound to its centre. The other has no outer waters. The continuum has no hydrogen bonds, and hydrates small or highly charged ions too weakly, so without outer waters a reaction that neutralises charge is often too favourable by many powers of ten.", "structures": "The learned potential OrbMol-v2, with a cheap continuum and corrections from DFT, searched the number of bound waters, the donors, the protons' places, the shape and the conformation. The lowest forms were then relaxed in B3LYP-D4 by PySCF, in C-PCM water with SMD's radii, with def2-SVP on H to F, def2-TZVP on heavier atoms (less the main groups' f functions), and diffuse functions on N, chalcogens and halogens. They were ranked by their free energy in ωB97M-V, the main method, less 8 kJ/mol for each bound water, which is our estimate of its gain from outer waters. The lowest was given outer waters, as were any close second and any likely form with one or two more bound waters, which may last only among outer ones. The lowest of those was then taken, by that method and the potential's vibrations, or by DFT's own where those were in doubt. It's used in every method. The model with no outer waters uses the form from which that cluster was begun, which needn't be its own lowest. Except under its clusters, a species is described below as it is with no outer waters.", "outer_waters": "The learned potential searched about 250 arrangements of the outer waters on that form, and B3LYP-D4 relaxed the whole of the likeliest cluster in which the solute keeps its protons and ligands. Its vibrations are from one-sided differences of DFT's forces, less the potential's estimate of their anharmonic error. A solute X has the chemical potential of X(H₂O)₁₂, less that of (H₂O)₁₂ at a twelfth of the liquid's concentration. One minimum so stands for the liquid's many arrangements. Bound waters may come off as it relaxes, which leaves more than 12 outer ones, and those further ones are subtracted at water's own chemical potential. The solute's conformation isn't searched again among the waters, so it may keep an inner hydrogen bond that they would really open. A free ligand, or an ion with only water's ligands, usually has the mean of two or three independent searches. Any CCSD(T) value with outer waters is ωB97M-V's, plus what CCSD(T) changes in the reaction without them, in which each proton is for this counted as H₃O⁺ less H₂O. There is none if a species has another form among the waters.", "free_energies": "All methods share the terms for nuclear motion: a rigid rotor with B3LYP-D4's unscaled harmonic vibrations, from differences of its forces, with Grimme's free-rotor entropy for modes under about 100 cm⁻¹. Small imaginary wavenumbers, which waters' nearly free turns often give, count as real. The terms include the spin's multiplicity and the symmetry number, which for a complex and its clusters is that of its donors on the nearest ideal polyhedron, halved if it's chiral and its ligand isn't. A linear complex has the whole molecule's, if that is larger. Other forms, conformers and orbital degeneracy aren't counted. Solutes are at 1 mol/L, and water is the pure liquid.", "energies": "Final energies are single points by PySCF, in the def2-TZVPD basis with density fitting, in SMD's continuum of water at 25 °C, with SMD18's radii for Br and I and at least 2 Å for each metal. Elements past Kr have def2's scalar-relativistic core potentials, and there is no other relativity, no spin–orbit coupling and no counterpoise correction. The second continuum is C-PCM, with 1.2 times the van der Waals radii (1.32 Å for H, and at least 2.4 Å for metals) and no surface tensions. The values in a vacuum are on the same structures. There most ions with two or more negative charges don't bind their last electrons, which only the basis holds in. Open shells are unrestricted. Several fillings of the centre's open shell were tried where its levels lie close.", "water": "With outer waters, a water molecule's chemical potential is the step from (H₂O)₁₂ to (H₂O)₁₃, by the means of about 16 searches of each. Without them, it's that of one molecule in the continuum, at 55.34 mol/L.", "properties": "Charges, spins and Wiberg's bond orders are of ωB97M-V's orbitals in SMD, in intrinsic atomic orbitals that are built on the free atoms' Hartree–Fock orbitals. The frontier levels are that calculation's too, where the lowest empty one is often a diffuse state, and the dipole is about the centre of mass.", "tests": "Of 464 species that were searched again with twice the starts, 13 came out over 14 kJ/mol lower with outer waters, which is 2.5 powers of ten in a constant, and 13 as much higher. The largest fall was 25 kJ/mol. Of 925 searches of outer waters on ions that had several, 1 ended over 25 kJ/mol above their middle one, or the lower of two. Such a stray is left out, but wouldn't be noticed in a complex with a ligand, which nearly always has only one. In 189 reactions with no outer waters, ωB97M-V/def2-QZVPPD was 2.9 kJ/mol from the main method on average (4.2% of their free energies' mean size). In 189 reactions with no outer waters, ωB97M-V by Psi4 was 0.9 kJ/mol from the main method on average (1.3% of their free energies' mean size).", "runs": "The runs below include those on rival forms, whose warnings needn't apply to the forms that are used."}, "results": [{"model": "with 12 outer waters", "equation": "[V(H₂O)₆]³⁺ + F⁻ ⇌ [VF(H₂O)₅]²⁺ + H₂O", "known_error": "Against 553 binding constants that were measured, or follow from measured constants, ωB97M-V's values with 12 outer waters were 2.5 powers of ten off on average (50% of their mean size), with a mean error of +1.8. The other methods' average misses were: PBE0-D3(BJ) 3.3, r²SCAN-D4 2.9, CCSD(T) 2.5 (on 131). Between like-charged cases that differ only in the ion or the ligand, the 2741 changes were off by 67% of their measured mean size, and 92% of the 1754 of a power of ten or more had the right sign. Within one oxidation state, the 2708 changes were off by 67% of their measured mean size, and 92% of the 1736 of a power of ten or more had the right sign. The check of ωB97M-V, whose marks were 2 powers of ten, 50% and 85%, was missed. For the 270 with a ligand that we class, like this one, as binding by one donor, the mean error was +0.3, with a standard deviation of 1.9. For the 51 with this case's charges, the mean error was +0.3, with a standard deviation of 2.1. For the 44 with this ligand, the mean error was +0.1, with a standard deviation of 1.5. Too few have this ion to give an error for those.", "scatter": "Independent searches of one solute's outer waters scatter by about 6 kJ/mol, which here is a standard deviation of about 1.3 in the value.", "log₁₀ K of binding": {"ωB97M-V": 4.2, "PBE0-D3(BJ)": 3.8, "r²SCAN-D4": 4.1}, "agreement": "The 3 methods agree in sign, and span 0.4, or 10% of ωB97M-V's value. They share the structures and the model of the water, whose errors aren't in that spread."}, {"model": "with no outer waters", "equation": "[V(H₂O)₆]³⁺ + F⁻ ⇌ [VF(H₂O)₅]²⁺ + H₂O", "known_error": "Against 553 binding constants that were measured, or follow from measured constants, ωB97M-V's values with no outer waters were 9.3 powers of ten off on average (185% of their mean size), with a mean error of +9.3. The other methods' average misses were: PBE0-D3(BJ) 10.0, r²SCAN-D4 10.1, LC-ωPBE-D3(BJ) 10.4, CCSD(T) 9.1 (on 188). Between like-charged cases that differ only in the ion or the ligand, the 2741 changes were off by 121% of their measured mean size, and 93% of the 1754 of a power of ten or more had the right sign. Within one oxidation state, the 2708 changes were off by 120% of their measured mean size, and 93% of the 1736 of a power of ten or more had the right sign. The check of ωB97M-V, whose marks were 2 powers of ten, 50% and 85%, was missed. For the 270 with a ligand that we class, like this one, as binding by one donor, the mean error was +6.9, with a standard deviation of 5.1. For the 51 with this case's charges, the mean error was +10.5, with a standard deviation of 5.4. For the 44 with this ligand, the mean error was +14.4, with a standard deviation of 3.7. Too few have this ion to give an error for those.", "log₁₀ K of binding": {"ωB97M-V": 26.0, "PBE0-D3(BJ)": 26.1, "r²SCAN-D4": 28.1, "LC-ωPBE-D3(BJ)": 25.3}, "agreement": "The 4 methods agree in sign, and span 2.8, or 11% of ωB97M-V's value. They share the structures and the model of the water, whose errors aren't in that spread.", "in_another_continuum": {"ωB97M-V in C-PCM": 31.7}}], "free_energy's_parts_kJ_per_mol": {"ωB97M-V energy in a vacuum": -1453.6, "ωB97M-V SMD solvation": 1314.4, "B3LYP-D4 nuclear motion, with spin and symmetry": -9.0, "total with no outer waters": -148.2, "ωB97M-V change to the model with outer waters": 124.1, "total with 12 outer waters": -24.1}, "species": [{"species": "[V(H₂O)₆]³⁺", "spin": "triplet", "spins_tried": ["triplet"], "ωB97M-V_⟨S²⟩": 2.004, "coordination_number": 6, "shape": "octahedral", "bonds_to_the_centre": [{"donor": "H₂O", "B3LYP-D4_lengths_Å": [2.014, 2.016, 2.017, 2.018, 2.018, 2.019], "ωB97M-V_bond_orders": [0.4, 0.39, 0.39, 0.39, 0.39, 0.39]}], "ωB97M-V_charges_e": {"V": 1.59, "H₂O, on average": 0.24}, "ωB97M-V_spin_on_the_centre": 1.97, "most_positive_proton": {"on": "O", "ωB97M-V_charge_e": 0.457, "B3LYP-D4_bond_length_Å": 0.973}, "ωB97M-V_levels_eV": {"highest filled": -11.356, "lowest empty": -1.469}, "ωB97M-V_dipole_D": 0.09, "ωB97M-V_SMD_solvation_energy_kJ_per_mol": -1958.1, "B3LYP-D4_zero_point_energy_kJ_per_mol": 390.8, "B3LYP-D4_symmetric_stretch_of_the_bonds_to_the_centre_cm⁻¹": 462, "symmetry_number": 24, "searched": {"relaxations by the learned potential": 396, "constitutions ranked by DFT": 11, "forms that DFT began to relax": 12}, "other_forms": [{"form": "[V(H₂O)₇]³⁺", "spin": "triplet", "shape": "capped octahedral", "donors": {"H₂O": 7}, "free_energy_above_it_with_no_outer_waters_kJ_per_mol": {"ωB97M-V": 31.0, "PBE0-D3(BJ)": 37.1, "r²SCAN-D4": 25.1, "LC-ωPBE-D3(BJ)": 40.8}}], "its_clusters_with_outer_waters": [{"hydrogen_bonds_given_to_the_outer_waters": 12, "hydrogen_bonds_taken_from_them": 0, "ωB97M-V_charge_on_them_e": 1.01, "B3LYP-D4_bonds_to_the_centre_Å": {"H₂O": [1.997, 2.002, 2.017, 2.025, 2.027, 2.049]}, "ωB97M-V_chemical_potential_less_that_with_no_outer_waters_kJ_per_mol": -100.6}, {"hydrogen_bonds_given_to_the_outer_waters": 12, "hydrogen_bonds_taken_from_them": 0, "ωB97M-V_charge_on_them_e": 1.0, "B3LYP-D4_bonds_to_the_centre_Å": {"H₂O": [1.995, 2.015, 2.022, 2.028, 2.03, 2.049]}, "ωB97M-V_chemical_potential_less_that_with_no_outer_waters_kJ_per_mol": -93.8}, {"hydrogen_bonds_given_to_the_outer_waters": 12, "hydrogen_bonds_taken_from_them": 0, "ωB97M-V_charge_on_them_e": 1.02, "B3LYP-D4_bonds_to_the_centre_Å": {"H₂O": [1.991, 2.0, 2.016, 2.017, 2.039, 2.046]}, "ωB97M-V_chemical_potential_less_that_with_no_outer_waters_kJ_per_mol": -111.9}]}, {"species": "F⁻", "spin": "singlet", "ωB97M-V_most_negative_donor's_charge_e": -1.0, "ωB97M-V_levels_eV": {"highest filled": -10.196, "lowest empty": 3.901}, "ωB97M-V_dipole_D": 0.0, "ωB97M-V_SMD_solvation_energy_kJ_per_mol": -358.7, "B3LYP-D4_zero_point_energy_kJ_per_mol": 0.0, "symmetry_number": 1, "its_clusters_with_outer_waters": [{"hydrogen_bonds_given_to_the_outer_waters": 0, "hydrogen_bonds_taken_from_them": 5, "ωB97M-V_charge_on_them_e": -0.36, "ωB97M-V_chemical_potential_less_that_with_no_outer_waters_kJ_per_mol": -73.5}, {"hydrogen_bonds_given_to_the_outer_waters": 0, "hydrogen_bonds_taken_from_them": 4, "ωB97M-V_charge_on_them_e": -0.35, "ωB97M-V_chemical_potential_less_that_with_no_outer_waters_kJ_per_mol": -68.4}, {"hydrogen_bonds_given_to_the_outer_waters": 0, "hydrogen_bonds_taken_from_them": 4, "ωB97M-V_charge_on_them_e": -0.33, "ωB97M-V_chemical_potential_less_that_with_no_outer_waters_kJ_per_mol": -70.5}]}, {"species": "[VF(H₂O)₅]²⁺", "spin": "triplet", "spins_tried": ["triplet"], "ωB97M-V_⟨S²⟩": 2.005, "coordination_number": 6, "shape": "octahedral", "opposite_each_other": ["F and H₂O", "H₂O and H₂O", "H₂O and H₂O"], "bonds_to_the_centre": [{"donor": "F", "B3LYP-D4_lengths_Å": [1.816], "ωB97M-V_bond_orders": [0.7]}, {"donor": "H₂O", "B3LYP-D4_lengths_Å": [2.028, 2.042, 2.061, 2.073, 2.074], "ωB97M-V_bond_orders": [0.38, 0.36, 0.33, 0.32, 0.32]}], "ωB97M-V_charges_e": {"V": 1.56, "F": -0.57, "H₂O, on average": 0.2}, "ωB97M-V_spin_on_the_centre": 1.96, "most_positive_proton": {"on": "O", "ωB97M-V_charge_e": 0.453, "B3LYP-D4_bond_length_Å": 0.973}, "ωB97M-V_levels_eV": {"highest filled": -10.426, "lowest empty": -0.727}, "ωB97M-V_dipole_D": 6.99, "ωB97M-V_SMD_solvation_energy_kJ_per_mol": -971.6, "B3LYP-D4_zero_point_energy_kJ_per_mol": 329.8, "symmetry_number": 4, "searched": {"relaxations by the learned potential": 132, "constitutions ranked by DFT": 6, "forms that DFT began to relax": 6}, "other_forms": [{"form": "[VF(H₂O)₆]²⁺", "spin": "triplet", "shape": "capped trigonal prismatic", "donors": {"F": 1, "H₂O": 6}, "free_energy_above_it_with_no_outer_waters_kJ_per_mol": {"ωB97M-V": 33.5, "PBE0-D3(BJ)": 39.9, "r²SCAN-D4": 29.4, "LC-ωPBE-D3(BJ)": 44.2}}], "B3LYP-D4_harmonic_wavenumbers_cm⁻¹": "99i 35i 65 90 108 135 141 156 160 170 178 187 204 212 275 307 332 363 394 401 416 427 444 455 589 621 637 656 674 684 1573 1574 1576 1588 1591 3719 3720 3725 3728 3732 3798 3798 3798 3801 3806", "B3LYP-D4_atoms_Å": "V 0.000 0.000 0.000; F 0.262 1.617 0.782; O 2.000 -0.409 0.003; O -0.255 -1.844 -0.885; O -2.015 0.212 -0.094; O -0.191 -0.904 1.857; O 0.244 0.802 -1.896; H -0.514 -2.624 -0.365; H 2.592 0.116 -0.564; H -2.548 0.196 0.719; H -0.458 -0.341 2.604; H -0.230 0.389 -2.638; H -0.722 -1.716 1.923; H 2.457 -0.548 0.851; H 0.355 -2.149 -1.579; H -2.422 0.853 -0.703; H 0.135 1.763 -2.001", "its_clusters_with_outer_waters": [{"hydrogen_bonds_given_to_the_outer_waters": 10, "hydrogen_bonds_taken_from_them": 1, "ωB97M-V_charge_on_them_e": 0.81, "B3LYP-D4_bonds_to_the_centre_Å": {"F": [1.853], "H₂O": [2.026, 2.037, 2.037, 2.059, 2.092]}, "ωB97M-V_chemical_potential_less_that_with_no_outer_waters_kJ_per_mol": -57.9}], "the_first_cluster's_B3LYP-D4_atoms_Å": "V 0.000 0.000 0.000; F -0.542 1.648 0.650; O 1.958 0.421 0.367; O 0.631 -1.820 -0.662; O -1.912 -0.512 -0.436; O -0.197 -0.848 1.902; O 0.252 0.794 -1.882; H 0.031 -2.611 -0.692; H 2.616 0.344 -0.379; H -2.522 -0.824 0.287; H -0.812 -0.336 2.499; H 0.098 0.199 -2.659; H -0.581 -1.772 1.883; H 2.343 0.000 1.181; H 1.261 -1.893 -1.430; H -2.088 -1.057 -1.251; H -0.216 1.653 -2.068; O -1.438 -3.211 1.800; H -1.343 -3.587 0.898; H -1.252 -3.934 2.446; O -2.124 0.354 3.328; H -2.781 -0.206 2.855; H -2.183 0.088 4.258; O -0.006 -1.022 -3.882; H 0.868 -1.428 -3.669; H 0.033 -0.753 -4.812; O -0.957 3.146 -2.337; H -1.275 3.261 -3.246; H -1.750 3.243 -1.785; O -1.116 -3.849 -0.867; H -1.627 -3.380 -1.570; H -0.799 -4.676 -1.260; O -0.933 -5.128 3.694; H 0.003 -5.379 3.737; H -1.403 -5.965 3.553; O 3.683 0.197 -1.673; H 3.744 1.011 -2.197; H 4.606 0.001 -1.362; O -3.409 -1.387 1.613; H -2.855 -2.192 1.774; H -4.318 -1.695 1.479; O -2.183 -2.052 -2.608; H -2.986 -2.060 -3.151; H -1.449 -1.735 -3.191; O 2.309 -1.875 -2.747; H 2.911 -1.142 -2.459; H 2.867 -2.652 -2.897; O 2.476 -0.789 2.707; H 2.898 -1.661 2.645; H 1.512 -0.966 2.641; O 6.140 -0.457 -0.740; H 6.788 -0.660 -1.434; H 6.558 0.244 -0.215"}], "run_times": ["a search by a learned potential (OrbMol-v2, with a cheap continuum), with single points by B3LYP-D4 in C-PCM water in PySCF, 2 runs (3 to 22 atoms): 18 to 143 s each on 8 vCPUs (AMD EPYC).", "relaxation of the likeliest forms by B3LYP-D4 in C-PCM water, in PySCF, 4 runs (17 to 22 atoms): 301 to 1,194 s each on 8 vCPUs (AMD EPYC, Intel Xeon).", "a search by a learned potential (OrbMol-v2, with a cheap continuum), with single points and forces by B3LYP-D4 in C-PCM water in PySCF, 3 runs (20 to 22 atoms): 249 to 275 s each on 8 vCPUs (AMD EPYC).", "relaxation of the likeliest forms by B3LYP-D4 in C-PCM water, in PySCF (3 atoms): 17 s on 4 vCPUs (AMD EPYC).", "vibrations by B3LYP-D4 in C-PCM water, in PySCF (3 atoms): 5 s on 4 vCPUs (AMD EPYC).", "def2-TZVPD single points in PySCF, in four functionals in SMD water, and in ωB97M-V also in C-PCM and a vacuum, 11 runs (1 to 22 atoms): 8 to 757 s each on 4 vCPUs (AMD EPYC, Intel Xeon).", "vibrations by B3LYP-D4 in C-PCM water, in PySCF, 5 runs (17 to 22 atoms): 269 to 566 s each on 16 vCPUs (AMD EPYC).", "a search of outer waters by a learned potential (OrbMol-v2, with a cheap continuum), 7 runs (37 to 55 atoms): 409 to 934 s each on 32 vCPUs (AMD EPYC, Intel Xeon).", "relaxation with outer waters by B3LYP-D4 in C-PCM water, in PySCF, 7 runs (37 to 55 atoms): 219 to 1,602 s each on 16 vCPUs (AMD EPYC, Intel Xeon).", "vibrations with outer waters by B3LYP-D4 in C-PCM water, in PySCF, 15 runs (37 to 55 atoms): 590 to 2,214 s each on 32 vCPUs (AMD EPYC, Intel Xeon).", "def2-TZVPD single points in PySCF, in three functionals in SMD water, 4 runs (53 to 55 atoms): 1,370 to 1,705 s each on 16 vCPUs (AMD EPYC, Intel Xeon).", "single point by B3LYP-D4 in C-PCM water, in PySCF (1 atoms): 10 s on 4 vCPUs (AMD EPYC).", "def2-TZVPD single points in PySCF, in three functionals in SMD water, 3 runs (37 atoms): 510 to 528 s each on 8 vCPUs (AMD EPYC)."]}